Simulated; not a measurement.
{"material": "amorphous Si₆₄Sr₂₉Al₇ oxide", "nominal_atomic_percent": {"Al": 2.62, "O": 62.62, "Si": 23.93, "Sr": 10.84}, "how_its_cells_were_made": "The learned potential PET-MAD-S 1.6 cooled 6 melts of about 99 atoms (starting temperature 3400 to 4200 K) at 75 to 93 K/ps, with its pressure corrected to DFT's, to 45% of their starting temperature, and then to 300 K in a few ps. VASP, in r²SCAN+rVV10 without spin, then relaxed each glass's atoms and volume at 0 K. Springs kept the hot anions from pairing. So fast a quench leaves more disorder than a real glass has, and the composition may really crystallise or unmix.", "cell": "Number 6 of 6. One cell's values scatter about the glass's.", "atoms_in_the_cell": {"Al": 4, "O": 62, "Si": 23, "Sr": 10}, "structure": {"method": "A learned potential's quench, last relaxed in r²SCAN+rVV10 by our DFT code.", "cubic_cell_side_angstrom": 11.257, "positions_angstrom": {"Al": [[6.2, 9.86, 8.12], [8.1, 7.89, 4.15], [10.29, 2.41, 9.42], [9.17, 7.67, 9.48]], "O": [[10.04, 4.08, 4.31], [5.86, 3.27, 6.36], [7.17, 10.97, 2.97], [8.68, 6.36, 8.47], [8.55, 1.93, 2.44], [4.59, 3.8, 1.56], [10.12, 10.72, 6.79], [0.1, 10.04, 4.66], [1.52, 9.88, 0.05], [4.16, 6.09, 0.17], [5.37, 0.64, 6.15], [5.02, 6.34, 2.59], [9.65, 10.28, 1.87], [0.56, 4.95, 10.72], [4.92, 10.93, 8.65], [10.87, 7.25, 9.64], [7.63, 10.82, 7.76], [2.05, 6.47, 9.31], [1.09, 8.99, 2.5], [8.95, 9.07, 5.12], [7.86, 8.53, 2.52], [5.96, 5.96, 6.68], [9.36, 3.63, 8.57], [6.56, 4.95, 4.42], [3.19, 1.74, 8.6], [4.02, 6.77, 7.83], [5.49, 8.78, 6.92], [1.12, 7.34, 0.47], [9.21, 6.58, 3.88], [1.44, 0.38, 2.95], [2.56, 5.45, 2.08], [4.14, 4.96, 4.47], [1.42, 0.03, 9.15], [2.83, 9.84, 4.3], [7.35, 10.15, 0.48], [9.13, 0.48, 4.57], [1.5, 1.07, 6.65], [1.34, 1.31, 0.25], [3.41, 8.44, 1.27], [6.84, 4.36, 8.78], [8.19, 4.59, 6.56], [5.39, 2.07, 9.79], [5.8, 8.13, 0.49], [0.38, 5.93, 3.36], [8.43, 7.83, 11.06], [3.56, 0.28, 10.8], [10.25, 2.85, 11.12], [6.75, 8.83, 9.41], [0.58, 3.72, 1.78], [4.11, 2.39, 4.57], [0.59, 2.53, 8.64], [9.53, 9.25, 8.76], [9.51, 0.83, 9.01], [6.8, 1.95, 4.35], [9.73, 5.21, 1.1], [3.78, 8.29, 9.95], [6.48, 7.4, 4.4], [10.99, 6.0, 5.93], [4.29, 7.25, 5.15], [1.91, 3.7, 3.99], [2.78, 3.86, 6.51], [2.2, 8.69, 7.75]], "Si": [[1.91, 0.08, 10.71], [1.62, 1.36, 8.2], [10.83, 4.21, 0.53], [4.31, 7.7, 0.09], [5.3, 6.14, 4.22], [9.21, 10.71, 8.16], [2.96, 7.67, 8.67], [6.69, 4.67, 6.01], [7.09, 8.74, 10.96], [8.09, 10.04, 1.94], [1.33, 4.74, 2.84], [8.27, 4.83, 8.24], [0.81, 6.49, 10.34], [7.92, 1.04, 3.59], [1.41, 10.21, 3.64], [4.35, 0.92, 9.5], [1.8, 8.7, 1.08], [3.25, 3.77, 5.0], [4.13, 5.29, 1.64], [4.99, 7.29, 6.61], [5.5, 1.97, 5.34], [10.41, 5.63, 4.49], [9.85, 10.41, 5.2]], "Sr": [[7.18, 1.95, 8.31], [8.12, 4.24, 2.66], [10.73, 1.14, 1.75], [3.05, 1.96, 1.91], [10.1, 7.59, 1.72], [0.27, 3.44, 6.28], [3.29, 10.64, 6.54], [4.93, 9.01, 3.31], [11.21, 8.1, 7.06], [4.36, 4.19, 8.58]]}}, "density": {"method": "The volume that VASP's r²SCAN+rVV10 gave after the learned potential's quench.", "known_error": "It was 4% from the measured density (root mean square) in 45 oxide glasses and dense films.", "g_per_cm3": 3.05}, "thermal_conductivity": {"method": "Calculated by the harmonic theory of Allen and Feldman, in r²SCAN+rVV10 without spin, by our plane-wave PAW DFT code. That relaxed the cell's atoms again at its volume, to 0.003 eV/Å, and found its force constants by perturbation theory, at 500 eV and Γ. They were interpolated to 4×4×4 wavevectors, with the long-ranged forces of the Born charges. A mode's diffusivity sums its couplings to the others by the heat flux, and we gave that sum's delta function a Gaussian's standard deviation of 1.4 meV, which is four spacings of the lower half of the modes. The modes have Bose–Einstein statistics, and the structure is frozen at every temperature. Anharmonicity, the long free paths of sound waves, any electrons' heat and a film's interfaces are left out.", "known_error": "It usually reads low, and it failed its check on films. For about 55 bulk oxide glasses at room temperature, it gave a median 0.8 of the measured value, and 0.65 to 1.1 for eight in ten. About a quarter of those were measured as diffusivities, which we multiplied by our own heat capacities. For 19 oxide and nitride films the median was 0.8 too, but that range was 0.5 to 1.6, and it predicted the changes between one laboratory's films no better than assuming none. In–Zn and In–Ga–Zn oxides read 0.45 to 0.75, and no oxide of Hf or Zr could be checked. Other temperatures are nearly unchecked, and the cold values can be much lower still, as Si₃N₄'s was at 100 K.", "cautions": ["Some of these results are doubtful; see the notes after them."], "at_300_k_w_per_m_k": 0.762, "along_x_y_and_z_at_300_k_w_per_m_k": [0.824, 0.755, 0.706], "by_temperature_w_per_m_k": {"100 K": 0.4, "150 K": 0.54, "200 K": 0.637, "250 K": 0.708, "300 K": 0.762, "400 K": 0.835, "500 K": 0.881, "600 K": 0.911}, "notes_on_the_results": {"cautions": ["In this cell, some interpolated modes away from Γ are imaginary, and are left out."]}}, "dielectric_response": {"method": "Perturbation theory in r²SCAN+rVV10 by our DFT code, on a shifted 2×2×2 mesh, with the ions' part from the harmonic modes at Γ. One soft mode can dominate that part in a cell.", "known_error": "These weren't themselves checked against measurements. In 356 oxide cells both constants were a median 2% above those of a method in VASP, whose static constant erred by about 25% against measured oxides. That one was 1.6 to 1.8 times too high for five of nine films with much La or Zr, and only 0.4 to 0.6 of the four highest measured constants, those of Nb₂O₅, SrTa₂O₆, LaLuO₃ and a bismuth borate.", "electronic_dielectric_constant": 2.48, "static_dielectric_constant": 6.91, "mean_born_charges_e": {"Al": 2.79, "O": -1.72, "Si": 3.09, "Sr": 2.42}}, "run_times": ["r²SCAN+rVV10 relaxation, perturbation theory with a field and Allen–Feldman sums in our DFT code (99 atoms): 539 s on 16 vCPUs (AMD EPYC)."]}